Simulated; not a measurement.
{"formula": "Sr3MnTi2O9", "space_group": "P-3m1", "property": "shifts of the vibrations at Γ with pressure", "method": {"name": "harmonic modes at Γ, from force constants by displacements in r²SCAN+U, in cells with 2% less and more volume, with the shape and atoms relaxed, in the same magnetic order", "program": "The DFT code, with our own scripts for the modes and their slopes", "known_error": "We haven't tested a magnet's slopes against measurement, but in 14 insulators without moments, half of 62 measured slopes, all under 10 cm⁻¹ per GPa, were met within 0.4."}, "notes": ["A Grüneisen parameter is −d ln ν/d ln V, and a slope is that times the frequency over the bulk modulus, both at zero pressure and 0 K.", "In our tests, two codes' Grüneisen parameters differed by up to 0.15 for lines above 170 cm⁻¹, and mostly by up to 0.4 for those from 90 to 150, and none under 90 was compared. For a line near 90 cm⁻¹ that pressure softens fast, they were −5.9 and −4.4.", "Polar modes are taken at their transverse frequencies.", "The magnetic order lowers the symmetry, and so splits some lines. Their means are given.", "The remaining notes are on the crystal's structure and ground state.", "In our tests on oxides, the gap in r²SCAN with a U missed measured ones by 0.5 eV on average, and was about as often too wide as too narrow.", "r²SCAN+U can choose the wrong magnetic order, or give one to a crystal that really has none."], "caution": "The crystal's structure or ground state is in some doubt; see the notes after the results.", "values": {"highest_mode_slope_cm-1_per_GPa": 6.7, "highest_mode_gruneisen_parameter": 1.51, "least_gruneisen_parameter_of_modes_from_50_cm-1": 0.2, "modes": [{"frequency_cm-1": 118, "symmetry": "A2u", "allowed_in": "infrared", "gruneisen_parameter": 4.5, "slope_cm-1_per_GPa": 2.8, "kinetic_energy_and_motion": "Sr 87%"}, {"frequency_cm-1": 127, "symmetry": "A1g", "allowed_in": "Raman", "gruneisen_parameter": 2.4, "slope_cm-1_per_GPa": 1.6, "kinetic_energy_and_motion": "Sr 95%"}, {"frequency_cm-1": 129, "symmetry": "Eg", "allowed_in": "Raman", "gruneisen_parameter": 2.2, "slope_cm-1_per_GPa": 1.5, "kinetic_energy_and_motion": "Sr 91%"}, {"frequency_cm-1": 129, "symmetry": "Eu", "allowed_in": "infrared", "gruneisen_parameter": 2.9, "slope_cm-1_per_GPa": 2.0, "kinetic_energy_and_motion": "Sr 85%"}, {"frequency_cm-1": 150, "symmetry": "Eu", "allowed_in": "infrared", "gruneisen_parameter": 4.1, "slope_cm-1_per_GPa": 3.2, "kinetic_energy_and_motion": "O 69%, Sr 30%"}, {"frequency_cm-1": 150, "symmetry": "A2g", "allowed_in": "neither Raman nor infrared", "gruneisen_parameter": 0.5, "slope_cm-1_per_GPa": 0.4, "kinetic_energy_and_motion": "O 100%"}, {"frequency_cm-1": 155, "symmetry": "A2u", "allowed_in": "infrared", "gruneisen_parameter": 4.0, "slope_cm-1_per_GPa": 3.3, "kinetic_energy_and_motion": "Sr 50%, O 43%"}, {"frequency_cm-1": 160, "symmetry": "Eg", "allowed_in": "Raman", "gruneisen_parameter": 1.3, "slope_cm-1_per_GPa": 1.1, "kinetic_energy_and_motion": "O 90%"}, {"frequency_cm-1": 162, "symmetry": "Eu", "allowed_in": "infrared", "gruneisen_parameter": 1.9, "slope_cm-1_per_GPa": 1.7, "kinetic_energy_and_motion": "O 63%, Sr 26%"}, {"frequency_cm-1": 163, "symmetry": "A1u", "allowed_in": "neither Raman nor infrared", "gruneisen_parameter": 0.2, "slope_cm-1_per_GPa": 0.2, "kinetic_energy_and_motion": "O 100%"}, {"frequency_cm-1": 214, "symmetry": "Eu", "allowed_in": "infrared", "gruneisen_parameter": 6.38, "slope_cm-1_per_GPa": 7.2, "kinetic_energy_and_motion": "Ti 63%, O 21%; stretches Ti–O"}, {"frequency_cm-1": 221, "symmetry": "A2u", "allowed_in": "infrared", "gruneisen_parameter": 6.0, "slope_cm-1_per_GPa": 7.0, "kinetic_energy_and_motion": "Ti 56%, O 22%; stretches Ti–O"}, {"frequency_cm-1": 286, "symmetry": "Eu", "allowed_in": "infrared", "gruneisen_parameter": 0.8, "slope_cm-1_per_GPa": 1.2, "kinetic_energy_and_motion": "O 100%"}, {"frequency_cm-1": 287, "symmetry": "A1u", "allowed_in": "neither Raman nor infrared", "gruneisen_parameter": 0.83, "slope_cm-1_per_GPa": 1.3, "kinetic_energy_and_motion": "O 100%"}, {"frequency_cm-1": 363, "symmetry": "A2u", "allowed_in": "infrared", "gruneisen_parameter": 1.38, "slope_cm-1_per_GPa": 2.7, "kinetic_energy_and_motion": "Mn 53%, O 35%"}, {"frequency_cm-1": 372, "symmetry": "A1g", "allowed_in": "Raman", "gruneisen_parameter": 1.37, "slope_cm-1_per_GPa": 2.7, "kinetic_energy_and_motion": "Ti 61%, O 36%"}, {"frequency_cm-1": 375, "symmetry": "Eg", "allowed_in": "Raman", "gruneisen_parameter": 1.37, "slope_cm-1_per_GPa": 2.7, "kinetic_energy_and_motion": "Ti 76%, O 23%"}, {"frequency_cm-1": 387, "symmetry": "Eu", "allowed_in": "infrared", "gruneisen_parameter": 1.16, "slope_cm-1_per_GPa": 2.4, "kinetic_energy_and_motion": "Mn 48%, O 43%"}, {"frequency_cm-1": 424, "symmetry": "Eg", "allowed_in": "Raman", "gruneisen_parameter": 0.94, "slope_cm-1_per_GPa": 2.1, "kinetic_energy_and_motion": "O 82%, Ti 17%"}, {"frequency_cm-1": 432, "symmetry": "Eu", "allowed_in": "infrared", "gruneisen_parameter": 1.0, "slope_cm-1_per_GPa": 2.3, "kinetic_energy_and_motion": "O 70%, Mn 24%"}, {"frequency_cm-1": 476, "symmetry": "A2u", "allowed_in": "infrared", "gruneisen_parameter": 0.82, "slope_cm-1_per_GPa": 2.1, "kinetic_energy_and_motion": "O 75%, Mn 18%"}, {"frequency_cm-1": 477, "symmetry": "A1g", "allowed_in": "Raman", "gruneisen_parameter": 0.76, "slope_cm-1_per_GPa": 1.9, "kinetic_energy_and_motion": "O 68%, Ti 30%"}, {"frequency_cm-1": 513, "symmetry": "Eu", "allowed_in": "infrared", "gruneisen_parameter": 2.87, "slope_cm-1_per_GPa": 7.8, "kinetic_energy_and_motion": "O 100%; stretches Ti–O"}, {"frequency_cm-1": 538, "symmetry": "Eu", "allowed_in": "infrared", "gruneisen_parameter": 2.06, "slope_cm-1_per_GPa": 5.9, "kinetic_energy_and_motion": "O 99%; stretches Ti–O and Mn–O"}, {"frequency_cm-1": 540, "symmetry": "A2u", "allowed_in": "infrared", "gruneisen_parameter": 1.96, "slope_cm-1_per_GPa": 5.6, "kinetic_energy_and_motion": "O 97%; stretches Ti–O and Mn–O"}, {"frequency_cm-1": 547, "symmetry": "Eg", "allowed_in": "Raman", "gruneisen_parameter": 2.7, "slope_cm-1_per_GPa": 7.8, "kinetic_energy_and_motion": "O 100%; stretches Mn–O and Ti–O"}, {"frequency_cm-1": 796, "symmetry": "A1g", "allowed_in": "Raman", "gruneisen_parameter": 1.76, "slope_cm-1_per_GPa": 7.4, "kinetic_energy_and_motion": "O 95%; stretches Ti–O and Mn–O"}, {"frequency_cm-1": 830, "symmetry": "A2u", "allowed_in": "infrared", "gruneisen_parameter": 1.51, "slope_cm-1_per_GPa": 6.7, "kinetic_energy_and_motion": "O 96%; stretches Ti–O"}], "bulk_modulus_GPa": 188, "percent_change_of_axes_for_1_percent_of_volume": {"a": 0.33, "c": 0.33}}, "structure": {"cell": {"a": 5.473, "c": 6.705}, "sites": [["Sr", "1a", 0, 0, 0], ["Sr", "2d", "1/3", "2/3", 0.3359], ["Mn", "1b", 0, 0, 0.5], ["Ti", "2d", "1/3", "2/3", 0.8301], ["O", "3e", 0.5, 0, 0], ["O", "6i", 0.1639, 0.8361, 0.6634]], "relaxed_in": "r²SCAN+U (U = 1.7 eV on Mn and 1.4 eV on Ti)", "starting_structure": "a calculated one from the Alexandria database"}, "ground_state": {"method": "r²SCAN+U", "program": "dft", "energy_above_hull_meV_per_atom": 0, "magnetic_order": "antiferromagnetic"}, "notes_on_the_results": {"notes": ["A separate calculation of its harmonic spectrum, by frozen waves, found no imaginary mode at its own wavevectors.", "The remaining notes are on the crystal's structure and ground state.", "A non-collinear magnetic order, of which none was calculated, is likely to be lower."]}, "run_times": {"this_property": ["r²SCAN+U relaxation in a fixed cell, 7 runs (30 atoms, 120 k-points, spin-polarised): from 32 s (1 step) to 67 s (5 steps) on 16 vCPUs (AMD EPYC), summing to 5.6 min.", "r²SCAN+U finite-difference Γ-point phonons with their ground state, 3 runs (30 atoms, 48 k-points, spin-polarised): 5.8 to 18 min each on 16 vCPUs, summing to 41 min.", "Together these used 12 vCPU-hours."]}}